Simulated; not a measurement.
{"formula": "Hg3CdS4", "space_group": "I-42m", "property": "band gap under pressure", "method": {"name": "r²SCAN+rVV10, from cells of slightly less and more volume with the shape and atoms relaxed, at 0 K", "program": "dft", "known_error": "In our tests of r²SCAN on nine mostly stiff crystals without moments, the gap's dE/d ln V was on average 1.0 eV from the measured one and its dE/dP 7 meV per GPa, though a soft crystal's error per GPa can be many times that."}, "notes": ["The remaining notes are on the crystal's structure and ground state.", "The ground state's two gaps alone don't show whether spin–orbit coupling has inverted the bands."], "caution": "Some of these results are doubtful; see the notes after them.", "structure": {"cell": {"a": 5.885, "c": 11.762}, "sites": [["Hg", "2a", 0, 0, 0], ["Hg", "4d", 0, 0.5, 0.25], ["Cd", "2b", 0, 0, 0.5], ["S", "8i", 0.2484, 0.2484, 0.3758]], "relaxed_in": "r²SCAN+rVV10", "starting_structure": "a calculated one from the Alexandria database"}, "values": {"gap_slope_with_pressure_meV_per_GPa": 24.3, "gap_slope_with_log_volume_eV": -1.51, "least_direct_gap_slope_with_log_volume_eV": -1.51, "hydrostatic_bulk_modulus_GPa": 62.2}, "ground_state": {"method": "r²SCAN+rVV10", "program": "dft", "energy_above_hull_meV_per_atom": 35, "band_gap_eV": 0.2, "band_gap_with_spin_orbit_eV": 0.14, "magnetic_order": "none"}, "notes_on_the_results": {"notes": ["With 1% less and more volume (steps of 0.01 in ln V), and the shape and atoms relaxed, the pressure changes by +0.64 and −0.61 GPa, which is a bulk modulus of 62.2 GPa. Each 1% of volume changes a by 0.33% and c by 0.33%.", "The r²SCAN+rVV10 gap changes by +15 meV when squeezed and by −15 meV when stretched, so dE/d ln V is −1.51 eV and dE/dP is 24.3 meV per GPa.", "The gap stays direct, so the least direct gap has nearly the same slope.", "Spin–orbit coupling may invert the bands, and these values, which leave it out, could then be far off.", "The remaining notes are on the crystal's structure and ground state.", "In r²SCAN+rVV10, a gap as narrow as this crystal's is often half the real one, or less."]}, "run_times": {"this_property": ["r²SCAN+rVV10 relaxation in a fixed cell, 5 runs (8 atoms, 200 k-points, 1 step): 7 to 19 s each on 16 vCPUs, summing to 69 s.", "r²SCAN+rVV10 single point with band energies, 3 runs (8 atoms, 147 k-points, bands at 70 k-points): 28 to 38 s each on 4 vCPUs (AMD EPYC), summing to 95 s.", "Together these used 25 vCPU-minutes."]}}